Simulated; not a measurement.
{"formula": "VMnGa", "space_group": "I4mm", "property": "magnetic moments under pressure", "method": {"name": "r²SCAN, from cells of slightly less and more volume with the shape and atoms relaxed, at 0 K", "program": "dft", "known_error": "In our tests of r²SCAN on three strongly magnetic metals, the net moment's fall with pressure was within 12% of the measured one in two of them, but three times too small in YFe₂, and in 29 crystals whose d ln m/d ln V was 1 or more, another meta-GGA found no magnetic order in half, and typically differed by a factor of two in the rest."}, "notes": ["r²SCAN can give V, Cr or Mn moments that are too large, or that the real metal lacks, and may then make it far too soft. In one test, on ten metals in which a third or more of the atoms were of those elements and had at least 1 μB, three bulk moduli were 24 to 43% below the measured ones, and the rest within 18%.", "The remaining notes are on the crystal's structure and ground state.", "r²SCAN can give a metal moments that are too large, or that the real one lacks, and can choose the wrong order.", "r²SCAN's large moments on V or Mn made several metals' volumes over 5% too large in our tests."], "structure": {"cell": {"a": 3.21, "c": 8.241}, "sites": [["V", "2a", 0, 0, 0], ["Mn", "2a", 0, 0, 0.3387], ["Ga", "2a", 0, 0, 0.6694]], "relaxed_in": "r²SCAN", "starting_structure": "a calculated one from the Alexandria database"}, "values": {"log_moment_slope_with_log_volume": 1.17, "hydrostatic_bulk_modulus_GPa": 103}, "ground_state": {"method": "r²SCAN", "program": "dft", "energy_above_hull_meV_per_atom": 0, "magnetic_order": "ferrimagnetic"}, "notes_on_the_results": {"notes": ["With 2% less and more volume (steps of 0.02 in ln V), and the shape and atoms relaxed, in the same magnetic order, the pressure changes by +2.17 and −1.96 GPa, which is a bulk modulus of 103 GPa. Each 1% of volume changes a by 0.36% and c by 0.28%.", "The integral of the spin density's size, which is 1.98 μB per atom, changes by −2.37% when squeezed and by +2.32% when stretched, so d ln m/d ln V is 1.17. The net moment changes by −0.006 and +0.005 μB per formula unit."]}, "run_times": {"this_property": ["r²SCAN relaxation in a fixed cell, 5 runs (3 atoms, 5,400 k-points, spin-polarised): from 13 s (3 steps) to 42 s (4 steps) on 16 vCPUs, summing to 1.9 min."]}}